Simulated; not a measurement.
{"formula": "Hf", "space_group": "P6_3/mmc", "property": "barrier to an atom's migration", "of": {"atom": "Hf", "mechanism": "vacancy", "path": "the easiest"}, "method": {"name": "r²SCAN in a supercell, on paths from nudged elastic bands in the learned potential PET-MAD", "program": "The DFT code, with UPET 0.3.1 and ASE 3.30 for the paths", "known_error": "For vacancies in eight pure metals in our tests, plain r²SCAN missed measured barriers by 0.12 eV on average."}, "notes": ["The barrier is the least energy, above the lowest form of one isolated vacancy, at which the hops that were found join into an endless path. The energy to make the vacancy, its binding to other defects, and zero-point motion are left out.", "The supercell has 48 atoms and repeats every 10.1 Å, with the crystal's lattice held. The vacancy is neutral, since the crystal is a metal.", "The potential's own values and the size corrections come from structures that the learned potential PET-MAD relaxed and DFT didn't. The potential was trained on r²SCAN.", "Each energy has its own size correction, for the strain between the defect and its periodic copies, which the potential finds in a cell of 288 atoms.", "Fixed settings of the search for hops, unless a run says otherwise: BFGS relaxes the defect's forms to 0.015 eV/Å or for 150 steps, whichever comes first. A band starts with 5 to 9 images between its ends, and has springs of 1 eV/Å² and the improved tangent. FIRE moves it to 0.3 eV/Å or for 25 steps, and then, with its top image climbing and looser limits for the others, to 0.04 eV/Å or for 80 steps. A band that passes a resting place is split there. A top image that hasn't settled is then moved on its own, by BFGS. A hop is given up if its ends relax to other places, if over 0.12 eV/Å is left on its top image, or if an atom jumps over 2.2 Å between images. In a larger cell BFGS relaxes each form and saddle to 0.01 eV/Å or for 110 steps, with a saddle kept from moving along its band. Any band still running 120 minutes into the search is stopped, and so is any relaxation at 180 minutes.", "Fixed settings of DFT's correction of a hop: it takes up to 10 quasi-Newton steps, which start from the potential's force constants and move no atom over 0.2 Å. They end once the next is predicted to change the energy by under 0.02 eV, or 0.06 after the last that is allowed, and that change is added. A saddle whose first forces reach 0.15 eV/Å (rms) is also tested by a step off it, if any step is left.", "The values leave out spin–orbit coupling."], "caution": "Some of these results are doubtful; see the notes after them.", "values": {"barrier_eV": 1.08, "path_crosses_the_crystal": "in the ab plane", "hops_calculated_in_DFT": [{"between": "two Hf sites", "length_Å": 3.2, "direction": "along a", "saddle_above_the_lowest_form_eV": 1.08}], "neighbours_of_the_moving_atom": {"at_the_limiting_saddle": "6 Hf at 2.75 to 3.20 Å", "nearest_other_atom_there": "Hf at 3.41 Å", "nearest_Hf_there_had_they_not_moved": "2.49 to 3.26 Å", "nearest_Hf_when_it_is_on_its_lattice_site": "12 at 3.13 to 3.20 Å"}, "size_correction_in_the_barrier_eV": -0.03, "by_the_learned_potential_alone": {"barrier_eV": 1.0, "energies_along_the_limiting_hop_without_size_correction_eV": [0.0, 0.53, 1.03, 1.01, 1.0, 0.48, 0.0], "limiting_hop_bows_by_Å": 0.3}}, "structure": {"cell": {"a": 3.198, "c": 5.047}, "sites": [["Hf", "2c", "1/3", "2/3", 0.25]], "relaxed_in": "r²SCAN", "starting_structure": "a measured one from the Crystallography Open Database"}, "ground_state": {"method": "r²SCAN", "program": "dft", "energy_above_hull_meV_per_atom": 0, "magnetic_order": "none"}, "notes_on_the_results": {"notes": ["For the vacancy, DFT's energy is that of a structure which the potential relaxed and DFT didn't, since DFT's forces on it were already small.", "On the potential's vacancy and saddle, r²SCAN found forces of 0.10 eV/Å (rms). Relaxing the saddle in r²SCAN moved atoms by up to 0.09 Å. That took 1 step for the saddle.", "Joining hops into one network in all three directions takes 1.13 eV, by a calculation that rests partly on structures which only the potential relaxed.", "In the supercell the potential has 1.03 eV for the saddle that limits its own easiest path, and on the same structures, with no atom moved, a second potential, PET-OMat, has 0.86 eV.", "The search follows a limited number of forms and hops, and can miss a lower path. Of 3 candidate hops, 2 were followed to a saddle.", "The remaining notes are on the crystal's structure and ground state.", "Learned potentials relaxed some other structures of this formula and put them higher, and DFT didn't calculate them, so one may still be lower."]}, "run_times": {"this_property": ["The learned potential PET-MAD, relaxations and nudged elastic bands for a vacancy's hops (47 atoms, at least 2 paths, minima and saddles relaxed again with 287 atoms): 33 s on 16 vCPUs (Intel Xeon).", "The learned potential PET-MAD, finite-difference Hessian to precondition DFT's steps, 2 runs (47 atoms): 24 to 27 s each on 4 vCPUs (AMD EPYC).", "r²SCAN single point, 3 runs (47 atoms, 4×4×4 k-mesh): 2.3 to 2.8 min each on 16 vCPUs, summing to 7.8 min.", "Together these used 2.3 vCPU-hours."]}}